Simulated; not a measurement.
{"formula": "Ca2Cu2US5", "space_group": "C2/m", "property": "magnetic ordering temperature, exchange couplings and magnons", "method": {"name": "r²SCAN fit to collinear orders' energies, with a classical Monte Carlo", "program": "The DFT code and UppASD 6.0.2", "known_error": "Our tests had too few crystals with such spins to give its error."}, "notes": ["These values belong to the calculated collinear order, which may well not be the real one, and another order would have others.", "The couplings are from the energies of collinear orders, with the relaxed crystal held. 14 runs were made, in cells of up to 40 atoms. The k-meshes have 24 to 60 points.", "The Curie–Weiss temperature is much rougher than an ordering temperature, and can have the wrong sign where couplings compete.", "With the same couplings, quantum spins S would have mean-field and Curie–Weiss temperatures (S + 1)/S times as large as these classical ones.", "The remaining notes are on the crystal's structure and ground state.", "A partly filled 5f shell has several states in r²SCAN, and a calculation can end in one that is up to 0.1 eV per atom above the lowest, with another gap and another ranking of the magnetic orders.", "The ground state's moments on uranium are the spins alone, without the orbital moments that spin–orbit coupling brings. The real moments on uranium, and their order, may be quite different, or they may vanish.", "r²SCAN puts the filled 5f levels of uranium too high and the empty ones too low, so the real gap may be much wider than r²SCAN's.", "The ground state's two gaps alone don't show whether spin–orbit coupling has inverted the bands.", "With spin–orbit coupling a gap in r²SCAN is usually too narrow, unless the bands are inverted, so it needn't be nearer the real one than the gap without.", "r²SCAN can choose the wrong magnetic order, or give one to a crystal that really has none."], "caution": "Some of these results are doubtful; see the notes after them.", "structure": {"cell": {"a": 12.501, "b": 3.86, "c": 9.376, "beta": 114.19}, "sites": [["Ca", "4i", 0.16, 0, 0.6933], ["Cu", "4i", 0.4333, 0, 0.6972], ["U", "2a", 0, 0, 0], ["S", "2d", 0, 0.5, 0.5], ["S", "4i", 0.1668, 0, 0.2956], ["S", "4i", 0.3857, 0, 0.0898]], "relaxed_in": "r²SCAN", "starting_structure": "a calculated one, made by putting other elements into a structure from the Materials Project or the Crystallography Open Database and relaxing it with the learned potential PET-OMat"}, "values": {"curie_temperature_K": null}, "ground_state": {"method": "r²SCAN", "program": "dft", "energy_above_hull_meV_per_atom": 26, "magnetic_order": "ferromagnetic", "kind_of_order_is_decided_in_this_method": false}, "notes_on_the_results": {"notes": ["Because of the f moments of U, none of the figures below is given as a value.", "They are fitted to E = −Σ J e·e over pairs of unit vectors, so a positive J favours parallel spins. There are 4 couplings, out to 9.1 Å, which take in those of longer bonds. Of the couplings, 1 is too small to tell from none, and taken as none. The fit misses the energies by 0.11 meV per spin, where those energies span 21 meV per spin. The spins are U 2.0 μB, by the orders' net moments. Spin–orbit coupling is left out, and the functional describes the f moments of U badly, so what follows may be far from the truth.", "The chief couplings in meV, each with the first atom's number of such neighbours: U–U +10.3 (2 at 3.86 Å), +0.06 (4 at 6.54 Å), −1.5 (2 at 7.72 Å).", "All of one atom's couplings add up to: U +17.8 meV.", "In the model this order is stable against every small turn, so no spiral, canting or other order lies lower.", "In a classical Monte Carlo (UppASD) it orders at 6.1 K, against 69 K in mean field. In one direction its order has next to no stiffness, since its layers or chains are hardly coupled or since couplings cancel, and a lone layer or chain of such spins never quite orders. So the Monte Carlo's figure is only an estimate: the temperature at which the order spreads across the finite sample that was simulated, or across one of its layers. Whether and where the real crystal orders would depend on its anisotropy and on quantum fluctuations, which are left out. The Curie–Weiss temperature is +69 K for these classical spins.", "Magnons, by UppASD's linear spin-wave theory without anisotropy: their band is 41 meV wide, and some spins twist almost freely, at least in one direction, so no stiffness is given for the long waves.", "The remaining notes are on the crystal's structure and ground state.", "The magnetic order is undecided, since the lowest states are too close to rank with confidence.", "The gap depends on the order: in r²SCAN and on the same k-points, another state, with opposed spins and no net moment, has a gap that is 0.09 eV wider."]}, "run_times": {"this_property": ["r²SCAN single point, 14 runs (spin-polarised): from 22 s (20 atoms, 48 k-points) to 2.5 min (40 atoms, 36 k-points) on 16 vCPUs, summing to 15 min.", "UppASD, classical Heisenberg Monte Carlo temperature scan with the model's ground state and spin waves (1 spin and 4 couplings per cell, supercells of some thousands of spins): 29 s on 16 vCPUs (AMD EPYC).", "Together these used 4.0 vCPU-hours."]}}